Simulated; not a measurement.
{"formula": "Mg2SnO4", "space_group": "Pbam", "property": "lattice thermal conductivity", "of": {"temperature_K": 600}, "method": {"name": "the phonons' Boltzmann equation with three-phonon, four-phonon and isotope scattering, and wave-like tunnelling between branches, on forces from r²SCAN", "program": "The DFT code, phono3py 4.13 and FourPhonon 1.3, with our own scripts for the force constants", "known_error": "In our test of r²SCAN near 300 K on 7 crystals with such strongly damped phonons, it was typically a factor of 1.4 from the measured value, and mostly too low."}, "notes": ["The crystal is taken as perfectly ordered, and any mixing of its elements on one kind of site, as in a solid solution, would usually lower the conductivity, and greatly if their masses differ widely.", "The conductivity is a mean over directions, for the perfect lattice as it is at 0 K, whether or not that survives to this temperature.", "The force constants were fitted to the forces in 100 randomly displaced supercells, with Born charges found by perturbation theory with r²SCAN.", "The strongest bonds set the cubic forces' share, which says little of a loosely held atom.", "The carriers' medians are weighted by the heat that each mode carries, and that of the free path needn't be the product of the other two. These medians follow whichever modes still carry the heat, so more scattering can raise them.", "Branches are counted from the lowest at each wavevector.", "The phonons' mesh has 585 wavevectors, and a listed mode's share of the heat is that of all its equivalent wavevectors together. The modes nearest Γ also stand for the longer waves that the mesh misses, so their shares, and those of the lowest frequencies, depend on the mesh.", "Tunnelling between branches is in the conductivity, and is left out of the shares of the heat and of the medians.", "An element's sites are numbered in the order in which the structure lists them.", "Wavevectors q are in the reciprocal axes of the conventional cell.", "The values leave out spin–orbit coupling.", "The remaining notes are on the crystal's structure and ground state.", "The gap in r²SCAN is typically 20 to 30% too narrow, by our tests."], "caution": "Some of these results are doubtful; see the notes after them.", "structure": {"cell": {"a": 5.149, "b": 9.828, "c": 3.069}, "sites": [["Mg", "4g", 0.0191, 0.288, 0], ["Sn", "2b", 0, 0, 0.5], ["O", "4g", 0.2097, 0.0886, 0], ["O", "4h", 0.2196, 0.8243, 0.5]], "relaxed_in": "r²SCAN", "starting_structure": "a calculated one from the Alexandria database"}, "values": {"conductivity_W_per_m_K": 5.0, "conductivity_by_axis_W_per_m_K": {"a": 4.5, "b": 4.2, "c": 6.2}, "isotopically_pure_conductivity_W_per_m_K": 5.0, "conductivity_in_100_nm_grains_W_per_m_K": 4.1, "conductivity_by_axis_within_one_100_nm_grain_W_per_m_K": {"a": 3.5, "b": 3.1, "c": 5.7}, "frequency_below_which_heat_is_carried_in_100_nm_grains_cm-1": {"50%": 123, "90%": 384}, "percent_of_heat_by_the_lowest_three_branches_in_100_nm_grains": 48, "lattice_thermal_diffusivity_mm2_per_s": 1.4, "isochoric_heat_capacity_MJ_per_m3_K": 3.45, "heat_carriers": {"median_free_path_nm": 9.1, "median_speed_km_per_s": 4.0, "median_lifetime_ps": 2.3, "percent_of_heat_capacity_that_carries_half_the_heat": 1.2}, "frequency_below_which_heat_is_carried_cm-1": {"50%": 100, "90%": 340}, "percent_of_heat_by_frequency_cm-1": {"0 to 50": 19, "50 to 100": 31, "100 to 150": 16, "150 to 200": 11, "200 to 250": 6, "250 to 300": 4, "300 to 350": 3, "350 to 400": 2, "400 to 450": 2, "450 to 500": 2, "over 500": 3}, "percent_of_heat_by_branch": {"1": 15, "2": 23, "3": 19, "4": 6, "5": 6, "6": 3, "7 to 42": 27}, "modes_that_carry_the_most_heat": [{"branch": 3, "at": "q = (0, 1/5, 0)", "equivalent_wavevectors": 2, "frequency_cm-1": 50, "speed_km_per_s": 7.2, "lifetime_ps": 28, "percent_of_heat": 5.1}, {"branch": 2, "at": "q = (1/9, 1/5, 0)", "equivalent_wavevectors": 4, "frequency_cm-1": 45, "speed_km_per_s": 4.3, "lifetime_ps": 34, "percent_of_heat": 4.2}, {"branch": 3, "at": "q = (1/9, 0, 0)", "equivalent_wavevectors": 2, "frequency_cm-1": 55, "speed_km_per_s": 7.3, "lifetime_ps": 14, "percent_of_heat": 2.9}, {"branch": 2, "at": "q = (1/9, 0, 1/13)", "equivalent_wavevectors": 4, "frequency_cm-1": 55, "speed_km_per_s": 5.2, "lifetime_ps": 14, "percent_of_heat": 2.8}, {"branch": 2, "at": "q = (1/9, 1/5, 1/13)", "equivalent_wavevectors": 8, "frequency_cm-1": 63, "speed_km_per_s": 4.8, "lifetime_ps": 7.5, "percent_of_heat": 2.1}, {"branch": 3, "at": "q = (1/9, 1/5, 0)", "equivalent_wavevectors": 4, "frequency_cm-1": 73, "speed_km_per_s": 7.1, "lifetime_ps": 5.9, "percent_of_heat": 1.9}, {"branch": 1, "at": "q = (0, 1/5, 0)", "equivalent_wavevectors": 2, "frequency_cm-1": 31, "speed_km_per_s": 4.5, "lifetime_ps": 20, "percent_of_heat": 1.4}, {"branch": 3, "at": "q = (1/9, 1/5, 1/13)", "equivalent_wavevectors": 8, "frequency_cm-1": 92, "speed_km_per_s": 6.8, "lifetime_ps": 2.4, "percent_of_heat": 1.4}], "heat_capacity_weighted_anharmonic_linewidth_percent_of_frequency": 4.6, "cubic_forces_at_classical_thermal_displacements_percent_of_harmonic": 20, "four_phonon_percent_of_heat_carrying_phonons_scattering": 14, "tunnelling_percent_of_conductivity": 14}, "ground_state": {"method": "r²SCAN", "program": "dft", "energy_above_hull_meV_per_atom": 43, "magnetic_order": "none"}, "notes_on_the_results": {"notes": ["The conductivity would be 16% higher without four-phonon scattering, and 1% lower in the relaxation-time approximation.", "Our own correction for the longest sound waves, which phono3py's mesh samples poorly, gives 11% of the conductivity.", "The grains' walls are taken to scatter every phonon. The conductivity in grains includes 0.69 W/(m K) of tunnelling, which was calculated again with the walls' scattering added to the modes' widths. The values by axis within one grain include tunnelling.", "Tunnelling isn't calculated again for the mean values without four-phonon scattering and with one isotope of each element, but is held at 0.69 W/(m K).", "By the fitted force constants, the lowest optical mode at Γ is 111 cm⁻¹, moving the atoms mostly along c, with 46% of its kinetic energy on Sn, 34% on Mg and 20% on O (12% on O2); and the lowest mode of the waves that double the cell, at q = (0, 1/2, 0), is 74 cm⁻¹, moving the atoms mostly along c, with 55% of its kinetic energy on Sn, 24% on O (12% on O1 and 12% on O2) and 21% on Mg. A mode can be low because its atoms are heavy, so these shares needn't show which atom is held most loosely.", "At 600 K its phonons are strongly damped. Heat then also shifts their frequencies, which is left out, and can change the value by a third or more.", "A separate calculation of its harmonic spectrum, by frozen waves, found no imaginary mode at its own wavevectors.", "The remaining notes are on the crystal's structure and ground state.", "The crystal lies 43 meV per atom above another structure of this formula, one from Alexandria in space group P4_122."]}, "run_times": {"this_property": ["Drawing of randomly displaced supercells: 2 s on 4 vCPUs (AMD EPYC).", "r²SCAN single point, 66 runs: from 4 s (56 atoms, 2×2×2 k-mesh) to 16 s (70 atoms, 12 k-points) on 16 vCPUs (AMD EPYC), summing to 10 min.", "r²SCAN single point, 38 runs: from 11 s (42 atoms, 8 k-points) to 25 s (70 atoms, 4 k-points) on 4 vCPUs (AMD EPYC), summing to 11 min.", "r²SCAN DFPT permittivity and Born charges with their ground state (14 atoms, 64 k-points, further k-points of its own for the field's response): 13 s on 16 vCPUs (AMD EPYC).", "phono3py and FourPhonon, phonon Boltzmann transport with three-phonon scattering and randomly sampled four-phonon processes, after a fit of force constants to given forces (14 atoms, 585 three-phonon q-points): 3.5 min on 16 vCPUs (AMD EPYC).", "Together these used 4.5 vCPU-hours."]}}